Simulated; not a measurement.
{"formula": "CsNaNpCl6", "space_group": "P-31c", "property": "refractive index and optical absorption", "method": {"name": "r²SCAN+rVV10 by independent particles, moved to HSE06's gap, without excitons, local fields, phonons or spin–orbit coupling", "program": "dft", "known_error": "We have no test on magnets, and in our tests on 54 other crystals with direct gaps over 1.2 eV, it missed the refractive index measured below the gap by 3% on average."}, "notes": ["In a magnet one shift for all transitions is crude, and those within an ion's own shell, which colour many such crystals, are missing. With Np, spin–orbit coupling could lower the edge by anything from almost nothing to about 1.2 eV, and no value from this spectrum is corrected for that. If p, d or f levels of Np form a band edge, spin–orbit coupling mixes them, which can brighten a weak or forbidden transition, though not one that parity forbids, and can shrink the spread between polarisations. r²SCAN+rVV10 misplaces the f levels of Np, so the transitions from or to them are unreliable.", "Spin–orbit coupling, which is left out, splits a partly filled f shell, and may change the gap and this spectrum markedly.", "The onsets share the error of HSE06's gap. We have no test on such magnets, and in our tests on four magnetic dioxides of actinides HSE06 missed the measured gap by 0.3 eV on average.", "The remaining notes are on the crystal's structure and ground state.", "A partly filled 5f shell has several states in r²SCAN, and a calculation can end in one that is up to 0.1 eV per atom above the lowest, with another gap and another ranking of the magnetic orders.", "The ground state's moments on neptunium are the spins alone, without the orbital moments that spin–orbit coupling brings. The real moments on neptunium, and their order, may be quite different, or they may vanish.", "r²SCAN puts the filled 5f levels of neptunium too high and the empty ones too low, so the real gap may be much wider than r²SCAN's, as it was by 1.5 to 2 eV in our tests of three dioxides.", "With spin–orbit coupling a gap in r²SCAN+rVV10 is usually too narrow, so it needn't be nearer the real one than the gap without.", "r²SCAN+rVV10 can choose the wrong magnetic order, or give one to a crystal that really has none."], "caution": "Some of these results are doubtful; see the notes after them.", "values": {"refractive_index_at_long_wavelengths": 1.6, "electronic_permittivity": 2.57, "refractive_index_at_589_nm": 1.62, "birefringence_at_long_wavelengths": 0.001, "birefringence_at_589_nm": 0.001, "abbe_number": 38, "onset_of_direct_absorption_at_1_per_μm_eV": 3.79, "onset_above_band_gap_eV": 0.03, "onset_of_direct_absorption_at_10_per_μm_eV": 4.99, "direct_absorption_at_589_nm_per_μm": 0, "efficiency_of_an_ideal_solar_cell_0.5_μm_thick_by_direct_absorption_percent": 0.2}, "structure": {"cell": {"a": 7.018, "c": 15.045}, "sites": [["Cs", "2b", 0, 0, 0], ["Na", "2c", "1/3", "2/3", 0.25], ["Np", "2d", "2/3", "1/3", 0.25], ["Cl", "12i", 0.0169, 0.3774, 0.6495]], "relaxed_in": "r²SCAN+rVV10", "starting_structure": "a calculated one from the Alexandria database"}, "ground_state": {"method": "r²SCAN+rVV10", "program": "dft", "energy_above_hull_meV_per_atom": 41, "magnetic_order": "ferromagnetic", "kind_of_order_is_decided_in_this_method": false}, "notes_on_the_results": {"notes": ["Every transition is moved up by 1.86 eV, which makes the least direct gap 3.76 eV, as in HSE06. That is also its band gap.", "The transition across r²SCAN+rVV10's least direct gap, at Γ, is forbidden or nearly so: its Kane energy 2|p|²/m is under 0.01 eV. The first transition at that point whose mean Kane energy is 1 eV or more lies 2.94 eV higher.", "Some polarisation reaches 1 per μm at 3.78 eV, but from 3.86 to 4.93 eV none does, and only at 4.94 eV do they all. By axis, it is first reached at 3.78 eV across c and 4.94 eV along c. In between, the strongest absorption falls back to 0.00 per μm, at 4.18 eV.", "Up to 11 eV, the mean ε₂, smoothed by 0.1 eV, has 5 peaks, of which the lowest in energy and the most prominent are 0.98 at 5.1 eV, 4.3 at 6.9 eV, 1.4 at 7.8 eV and 3.1 at 9.1 eV.", "A weaker band lies below the main absorption, and the onset at 1 per μm may be either's.", "The remaining notes are on the crystal's structure and ground state.", "The magnetic order is undecided, since the lowest states are too close to rank with confidence. The spins lie 7.0 Å or more apart and hardly couple, so they would be paramagnetic at all but the lowest temperatures."]}, "run_times": {"this_property": ["HSE06 single point with band energies (18 atoms, 12 k-points, bands at 3 k-points, spin-polarised): 5.3 min on 16 vCPUs (Intel Xeon).", "HSE06 single point with band energies (18 atoms, 12 k-points, bands at 3 k-points, spin-polarised): 1.9 min on 32 vCPUs (Intel Xeon).", "PBEsol+U single point, 7 runs (18 atoms, 4 k-points, spin-polarised): 18 s to 4.6 min each on 4 vCPUs (Intel Xeon), summing to 16 min.", "PBEsol+U search for the lowest filling of the orbitals (18 atoms, 4 k-points, spin-polarised, light settings): 8.3 min on 4 vCPUs (Intel Xeon).", "r²SCAN+rVV10 single point with independent-particle optics, 2 runs (18 atoms, 75 k-points, spin-polarised): 58 s (1 k-point for the optics, 61 empty bands) and 9.0 min (133 empty bands, k·p interpolation between the k-points) on 16 vCPUs (Intel Xeon).", "Together these used 6.7 vCPU-hours."]}}